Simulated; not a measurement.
{"formula": "BAsO4", "space_group": "I-4", "property": "point defect", "of": {"defect": "Si on B's site"}, "method": {"name": "HSE06 supercell at one k-point, with the atoms held where r²SCAN left them after a search in PBEsol, and corrected for its size", "program": "VASP 6.6.1, with our DFT code for the band gap and the permittivities, and pydefect 0.10.1 for the correction"}, "notes": ["Charges from +1 to −3 were calculated, in a supercell of 78 atoms whose images lie 10.0 Å apart. There, at one mean-value k-point, away from Γ, VASP relaxed 18 defect structures with PBEsol, and then, with r²SCAN, the best at each charge that the defect held. A relaxation stops, often at its first step in the second functional, once it is predicted to gain under 4 meV more in the first or 8 meV in the second, and that gain is counted. One that runs out of steps may have up to 50 meV left. The size correction (after Kumagai and Oba) uses a static permittivity of 5.1 to 6.0 by axis.", "Only the nearest neighbours are listed, so longer bonds may be left out.", "The remaining notes are on the crystal's structure and ground state.", "The gap in r²SCAN is typically 20 to 30% too narrow, by our tests."], "caution": "Some of these results are doubtful; see the notes after them.", "values": {"host_band_gap_eV": 6.86, "stable_charges": null, "transition_levels": [{"charges": "+1/-1", "above_valence_band_eV": 4.88, "below_conduction_band_eV": 1.98}, {"charges": "-1/-3", "above_valence_band_eV": null, "below_conduction_band_eV": null}]}, "structure": {"cell": {"a": 4.486, "c": 6.813}, "sites": [["B", "2a", 0, 0, 0], ["As", "2c", 0, 0.5, 0.25], ["O", "8g", 0.1579, 0.2246, 0.1175]], "relaxed_in": "r²SCAN", "starting_structure": "a measured one from the Crystallography Open Database"}, "ground_state": {"method": "r²SCAN", "program": "our DFT code", "energy_above_hull_meV_per_atom": 0, "magnetic_order": "none"}, "notes_on_the_results": {"notes": ["VASP then ran HSE06 on five of the defect's structures and on the perfect cell, with the atoms held. Those are the states that were stable in r²SCAN or might become so, and the hybrid hasn't tested any other charge. The valence-band top is the perfect cell's highest level, moved by r²SCAN's step from its k-point to the true top, and the gap of 6.9 eV is HSE06's by our DFT code.", "The study in r²SCAN has these doubts. At a charge of −3, but for the move of the conduction-band bottom to HSE06's, electrons are bound hardly more deeply than in the perfect crystal, if at all, and may lie on the host. So that charge isn't counted. Whether a charge more negative than −1 is stable isn't known, since that turns on an energy that this method can't give. The hybrid ran only on its structures, so a level beside a charge of −3 isn't settled here either.", "As the Fermi level rises through the gap, the defect's charge seems to go from +1 to −1, then −3. (+1/−1) lies 4.88 eV above the valence-band top and 1.98 eV below the conduction-band bottom. It takes more than one electron at once (negative U), and there the charge 0 lies 0.68 eV higher. (−1/−3) isn't settled, and came out 5.83 eV above the valence-band top and 1.03 eV below the conduction-band bottom. It takes more than one electron at once (negative U), and there the charge −2 lies 0.58 eV higher.", "Counting from the valence-band top, the study from r²SCAN's energies, in the same gap, has (+1/−1) at 4.80 eV; (−1/−3) at 5.72 eV. Not all of that study's levels are settled.", "At a charge of +1, it has 4 O at 1.62 Å, where B had 4 O at 1.47 Å. At a charge of −1, it has 4 O at 1.62 to 1.66 Å, where B had 4 O at 1.47 Å, and lies 0.3 Å off the site, and one O atom has moved 1.3 Å off its site. At a charge of −3, it has 4 O at 1.60 to 1.65 Å, where B had 4 O at 1.47 Å, and lies 0.5 Å off the site, and 2 O atoms have moved 1.2 to 1.3 Å off their sites.", "At a charge of −1 at least one starting structure didn't settle, or rearranged the whole cell, and is left out.", "HSE06 often makes so wide a gap too narrow, by a few tenths of an eV or, in the widest, by over 2 eV, so levels may lie further from one edge or both than is given, and one just inside the true gap may be missed.", "The remaining notes are on the crystal's structure and ground state.", "An estimate puts this formula's other structure higher. It rests on a stored DFT result in our DFT code's r²SCAN+rVV10, shifted by a fit to the scale of our DFT code's r²SCAN. Only the shift depends on a structure that a learned potential relaxed."], "on_the_method": {"known_error": "Twenty donors' levels were 0.13 eV from measured ones on average, but the eight deeper than 0.1 eV were 0.3 off and the worst 1.2."}}, "run_times": {"this_property": ["Our DFT code, r²SCAN single point (6 atoms, 5×5×5 k-mesh): 4 s on 4 vCPUs (Intel Xeon 6975P-C).", "Our DFT code, HSE06 single point with band energies (6 atoms, 75 k-points, bands at 2 k-points): 12 s on 16 vCPUs (Intel Xeon).", "Our DFT code, r²SCAN single point with band energies (6 atoms, 7×7×7 k-mesh, bands at 4 k-points): 6 s on 4 vCPUs (Intel Xeon).", "Our DFT code, r²SCAN DFPT Γ-point phonons, permittivity and Born charges with their ground state (6 atoms, 5×5×5 k-mesh, further k-points of its own for the field's response): 17 s on 4 vCPUs (AMD EPYC).", "pydefect, finite-size charge corrections, 23 runs: 2 to 4 s each on 4 vCPUs, summing to 62 s.", "Its runs, timed or not, include those on the perfect crystal, and the semilocal search for the defect's structures."]}}